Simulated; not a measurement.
{"formula": "CuBSe2", "space_group": "I-42d", "property": "point defect", "of": {"defect": "Cu vacancy"}, "method": {"name": "HSE06 supercell at one k-point, with the atoms held where r²SCAN left them after a search in PBEsol, and corrected for its size", "program": "VASP 6.6.1, with our DFT code for the band gap and the permittivities, and pydefect 0.10.1 for the correction", "known_error": "This sort of defect wasn't checked systematically, but donors' levels deeper than 0.1 eV were 0.3 eV from measured ones on average, and anion vacancies' 0.5 eV."}, "notes": ["Charges from +1 to −1 were calculated, in a supercell of 48 atoms whose images lie 9.7 Å apart. There, at one mean-value k-point, away from Γ, VASP relaxed six defect structures with PBEsol, and then, with r²SCAN, the best at each charge that the defect held. A relaxation stops, often at its first step in the second functional, once it is predicted to gain under 4 meV more in the first or 8 meV in the second, and that gain is counted. One that runs out of steps may have up to 50 meV left. The size correction (after Kumagai and Oba) uses a static permittivity of 9.9.", "A shallow level's depth isn't the hybrid's own, since the model takes its mass and permittivity from the study in r²SCAN.", "The remaining notes are on the crystal's structure and ground state.", "r²SCAN puts Cu's and Ag's filled d levels too high, so such a compound's gap is typically 0.6 to 1.1 eV too narrow, and can close."], "caution": "Some of these results are doubtful; see the notes after them.", "values": {"host_band_gap_eV": 2.39, "stable_charges": [0, -1], "transition_levels": [{"charges": "0/-1", "above_valence_band_eV": 0.07, "below_conduction_band_eV": 2.33, "kind": "shallow acceptor"}]}, "structure": {"cell": {"a": 5.287, "c": 9.67}, "sites": [["Cu", "4a", 0, 0, 0], ["B", "4b", 0, 0, 0.5], ["Se", "8d", 0.2963, 0.25, 0.125]], "relaxed_in": "r²SCAN", "starting_structure": "a calculated one from the Materials Project"}, "ground_state": {"method": "r²SCAN", "program": "our DFT code", "energy_above_hull_meV_per_atom": 42, "magnetic_order": "none"}, "notes_on_the_results": {"notes": ["VASP then ran HSE06 on two of the defect's structures and on the perfect cell, with the atoms held. Those are the states that were stable in r²SCAN or might become so, and the hybrid hasn't tested any other charge. The valence-band top is the perfect cell's highest level, moved by r²SCAN's step from its k-point to the true top, and the gap of 2.4 eV is HSE06's by our DFT code.", "As the Fermi level rises through the gap, the defect's charge goes from 0 to −1. (0/−1) is shallow: no deeper state of its hole was found, and a hydrogen-like model with a calculated band mass of 0.47 free-electron masses binds it by roughly 0.065 eV. No positive state was found to be stable in the gap.", "Counting from the valence-band top, the study from r²SCAN's energies, in the same gap, has (0/−1) shallow, about 0.065 eV from the valence-band top by a hydrogen-like model.", "At a charge of −1, its 4 nearest Se (at first 2.38 Å away) move about 0.1 Å inwards.", "In HSE06 some of the charge is in a band at a charge of 0, so that state is left out.", "These further numbers aren't settled. A state at a charge of 0 isn't counted, since some of the charge is in a band. If it is counted, then by HSE06's own states, at 0 and −1, (0/−1) lies 0.02 eV above the valence-band top. The energy of so spread a hole depends on the cell. At its one k-point, the perfect crystal's highest filled level lies 0.37 eV below the valence-band top, and the hole gains up to 0.16 eV by exchange with itself."]}, "run_times": {"this_property": ["Our DFT code, r²SCAN single point (8 atoms, 75 k-points): 4 s on 4 vCPUs (AMD EPYC).", "Our DFT code, HSE06 single point with band energies (8 atoms, 75 k-points, bands at 2 k-points): 17 s on 16 vCPUs (AMD EPYC).", "Our DFT code, r²SCAN single point with band energies (8 atoms, 147 k-points, bands at 4 k-points): 13 s on 4 vCPUs (AMD EPYC).", "Our DFT code, r²SCAN DFPT Γ-point phonons, permittivity and Born charges with their ground state (8 atoms, 5×5×5 k-mesh, 5×5×5 k-mesh for the density and further k-points of its own for the field's response): 31 s on 16 vCPUs (Intel Xeon).", "pydefect, finite-size charge corrections, 6 runs: 2 s each on 4 vCPUs (Intel Xeon), summing to 12 s.", "Its runs, timed or not, include those on the perfect crystal, and the semilocal search for the defect's structures."]}}